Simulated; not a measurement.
{"formula": "C8H6Br2O", "space_group": "P2_12_12_1", "property": "refractive index and optical absorption", "method": {"name": "r²SCAN+rVV10 by independent particles, moved to HSE06's gap, without excitons, local fields, phonons or spin–orbit coupling", "program": "dft", "known_error": "In our tests on three crystals of molecules or rare-gas atoms the refractive index was 6 to 9% too high, partly because their relaxed cells are denser than the measured ones."}, "notes": ["Local fields, which are strong in a molecule or a molecular ion, would lower the index most along its bonds, and can halve the birefringence, though they hardly changed a carbonate's.", "The onsets rest on HSE06's gap, which is too narrow in such crystals, and leave out excitons, which lower a real edge and so take back much of that error, or reverse it. In our two tests, that gap lay 0.3 and 0.4 eV above the measured edge of absorption.", "Coordinates of k are in the reciprocal axes of the conventional cell.", "The remaining notes are on the crystal's structure and ground state.", "In a crystal of molecules, the gap in r²SCAN+rVV10 was typically 35 to 45% narrower than by G₀W₀ in our tests."], "values": {"refractive_index_at_long_wavelengths": 1.84, "electronic_permittivity": 3.37, "refractive_index_at_589_nm": 1.9, "refractive_index_at_589_nm_by_polarisation": {"along a": 1.72, "along b": 1.89, "along c": 2.07}, "birefringence_at_long_wavelengths": 0.298, "birefringence_at_589_nm": 0.349, "abbe_number": 18, "onset_of_direct_absorption_at_1_per_μm_eV": 4.12, "onset_above_band_gap_eV": 0.0, "onset_of_direct_absorption_at_10_per_μm_eV": 4.13, "direct_absorption_at_589_nm_per_μm": 0, "efficiency_of_an_ideal_solar_cell_0.5_μm_thick_by_direct_absorption_percent": 0.0}, "structure": {"cell": {"a": 3.966, "b": 9.498, "c": 21.813}, "sites": [["C", "4a", 0.0109, 0.073, 0.3388], ["C", "4a", 0.0559, 0.4333, 0.1447], ["C", "4a", 0.0832, 0.6819, 0.1214], ["C", "4a", 0.1802, 0.1116, 0.2806], ["C", "4a", 0.2135, 0.4028, 0.0895], ["C", "4a", 0.2131, 0.0086, 0.7399], ["C", "4a", 0.198, 0.4871, 0.5509], ["C", "4a", 0.2409, 0.6527, 0.0663], ["H", "4a", 0.0108, 0.8465, 0.3254], ["H", "4a", 0.0285, 0.7899, 0.134], ["H", "4a", 0.0325, 0.0775, 0.7626], ["H", "4a", 0.0719, 0.9269, 0.2264], ["H", "4a", 0.1858, 0.2627, 0.5358], ["H", "4a", 0.2652, 0.295, 0.0765], ["O", "4a", 0.2295, 0.2342, 0.2669], ["Br", "4a", 0.0015, 0.9453, 0.6645], ["Br", "4a", -0.0055, 0.5278, 0.4743]], "relaxed_in": "r²SCAN+rVV10", "starting_structure": "a measured one from the Crystallography Open Database"}, "ground_state": {"method": "r²SCAN+rVV10", "program": "dft", "energy_above_hull_meV_per_atom": 216, "magnetic_order": "none"}, "notes_on_the_results": {"notes": ["Every transition is moved up by 0.79 eV, which makes the least direct gap 4.12 eV, as in HSE06. That is also its band gap.", "The transition across r²SCAN+rVV10's least direct gap, at a point near k = (0.46, 0, 0), is allowed: its Kane energy 2|p|²/m is 1.07 eV, as a mean over polarisations (0.17 along a, 0.36 along b and 2.7 along c). Several states lie at each end, and the Kane energy is summed over those at one end. Another strong transition lies only 0.14 eV higher, and isn't counted.", "Up to 11 eV, the mean ε₂, smoothed by 0.1 eV, has peaks of 4.5 at 4.3 eV, 2.5 at 5.7 eV, 2.3 at 7.5 eV and 4.1 at 9.7 eV."]}, "run_times": {"this_property": ["HSE06 single point with band energies (68 atoms, 10 k-points, bands at 7 k-points): 95 s on 32 vCPUs (Intel Xeon).", "r²SCAN+rVV10 single point with independent-particle optics (68 atoms, 20 k-points, 10-point k-mesh for the optics, 300 bands, k·p interpolation between the k-points): 41 s on 16 vCPUs (AMD EPYC).", "r²SCAN+rVV10 single point with independent-particle optics (68 atoms, 20 k-points, 1 k-point for the optics, 101 empty bands): 37 s on 16 vCPUs (AMD EPYC).", "Together these used 71 vCPU-minutes."]}}